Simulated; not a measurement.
{"formula": "BaMnO4", "space_group": "P2_12_12_1", "property": "relaxed structure and formation energy", "method": {"name": "r²SCAN+U (U = 1.7 eV on Mn)", "program": "dft", "known_error": "On oxides and halides with a U in our tests, it missed measured formation enthalpies by 0.03 eV per atom and volumes by 1% on average. Its competing phases and elements may have used any of our builds. Put on one zero, their energies agreed within 0.13 meV per atom in nine of ten, but about one magnetic run in fifty ended in another state."}, "notes": ["A learned potential took the relaxation's first steps, and DFT finished it. No distortion of lower symmetry was looked for, except any that an order of spins or orbitals brings, so the crystal may be unstable against one.", "The hull is built from a list of measured and predicted phases of these elements, in the same method. Most of those were relaxed by a learned potential and then loosely by DFT, which in a few left the potential's cell as it was.", "The energies of the metals with a U, and of O₂, F₂ and Cl₂, each have a shift that is fitted to measured formation enthalpies.", "A label such as O1 counts that element's sites, in the structure's order.", "The formation energy is relative to bcc Ba, Mn's fitted energy and O₂'s fitted energy.", "In our tests on oxides, the gap in r²SCAN with a U missed measured ones by 0.5 eV on average, and was about as often too wide as too narrow.", "r²SCAN+U can choose the wrong magnetic order, or give one to a crystal that really has none.", "With a U, an order of the d orbitals can distort a crystal far more than it really does."], "caution": "Some of these results are doubtful; see the notes after them.", "structure": {"cell": {"a": 5.485, "b": 7.324, "c": 9.106}, "sites": [["Ba", "4a", 0.248, 0.0969, 0.183], ["Mn", "4a", 0.2477, 0.4424, 0.5574], ["O", "4a", 0.0079, 0.4299, 0.0803], ["O", "4a", 0.0078, 0.5729, 0.5856], ["O", "4a", 0.2428, 0.372, 0.3882], ["O", "4a", 0.2472, 0.2823, 0.6814]], "relaxed_in": "r²SCAN+U (U = 1.7 eV on Mn)", "before_relaxation": {"source": "a calculated one from the Materials Project", "space_group": "Pnma", "cell": {"a": 9.197, "b": 5.447, "c": 7.336}, "sites": [["Ba", "4c", 0.1845, 0.25, 0.1524], ["Mn", "4c", 0.0555, 0.25, 0.6951], ["O", "4c", 0.1756, 0.25, 0.5306], ["O", "4c", 0.3864, 0.25, 0.8728], ["O", "8d", 0.083, 0.0056, 0.8238]]}}, "values": {"formation_energy_eV_per_atom": -2.047, "energy_above_hull_meV_per_atom": 69, "band_gap_eV": 0.37, "gap_is_direct": false, "least_direct_gap_eV": 0.44, "density_g_per_cm3": 4.65, "volume_Å3_per_atom": 15.24, "magnetic_order": "ferromagnetic", "kind_of_order_is_decided_in_this_method": true, "net_moment_μB_per_formula_unit": 1.0, "dimensions_of_bonding": 3, "is_polar": false, "nearest_neighbours_Å": {"Mn–O": 1.63, "Ba–O": 2.75}, "neighbours": {"Ba": "12 O at 2.75 to 3.31 Å", "Mn": "4 O (2 at 1.63 and 2 at 1.65 Å) [MnO₄ tetrahedron, angles 108 to 115°]", "O1": "1 Mn at 1.65 Å and 3 Ba (1 at 2.80, 1 at 2.85 and 1 at 2.93 Å)", "O2": "1 Mn at 1.65 Å and 3 Ba (1 at 2.82, 1 at 2.83 and 1 at 2.90 Å)", "O3": "1 Mn at 1.63 Å and 3 Ba (1 at 2.75, 1 at 3.22 and 1 at 3.31 Å)", "O4": "1 Mn at 1.63 Å and 3 Ba (1 at 2.78, 1 at 3.13 and 1 at 3.14 Å)"}, "shortest_distances_of_other_pairs_Å": {"Ba–Mn": 3.56}, "lowest_mixture_of_other_formulas": [{"formula": "BaMnO3", "space_group": "P6_3/mmc", "share_of_atoms": 0.833, "formation_energy_eV_per_atom": -2.539, "structure_is_from": "the Materials Project"}, {"formula": "O2", "share_of_atoms": 0.167}], "energy_above_that_mixture_meV_per_atom": 69}, "measured": ["Measured on BaMnO4 (Pnma): density 4.85 g/cm³ (298 K).", "Measured on BaMnO4 (Pnma): formation enthalpy -1225.9 kJ/mol (single crystal, 298 K).", "Measured on BaMnO4 (Pnma): formation enthalpy -282 kcal/mol.", "Measured on BaMnO4 (Pnma): volume 15.10 Å³/atom (diffraction)."], "notes_on_the_results": {"notes": ["The crystal's relaxation began in space group Pnma with 24 atoms in the primitive cell, and didn't keep that symmetry.", "Through its 12 O, Ba shares faces with 4 Ba, edges with 6 Ba and 5 Mn, and corners with 2 Mn. Through its 4 O, Mn shares edges with 5 Ba, and corners with 2 Ba.", "Another structure of this formula, one from the Materials Project in space group Pnma, is level with the crystal, and has nearly the same volume.", "Occupations of the d shells' natural orbitals, out of 1 for each spin, with U = 1.7 eV on Mn: Mn, majority 0.98, 0.56, 0.52, 0.51, 0.48 and minority 0.46 × 2, 0.45, 0.40, 0.33.", "The electrons with a U may settle in several states, and this is the lowest that a search found in this cell. The orbitals with a U have less symmetry than the starting structure, and the atoms were free to follow.", "The band gap is indirect, from the zone-boundary point k = (0.5, 0.5, 0) to the zone-boundary point k = (0, 0.5, 0). Both edges of the gap belong to the majority spin. The least direct gap within one spin lies at a point near k = (0.39, 0.26, 0). Here k is in the reciprocal axes of the conventional cell."]}, "run_times": {"relaxation_and_ground_state": ["The learned potential PET-OMat, first guess at the structure, which DFT may not use (24 atoms): 16 s on 4 vCPUs (Intel Xeon).", "r²SCAN+U single point, 8 runs (24 atoms, spin-polarised): from 20 s (18 k-points, light settings) to 1.9 min (24 k-points) on 4 vCPUs, summing to 7.6 min.", "r²SCAN+U single point (48 atoms, 24 k-points, spin-polarised, light settings): 5 s on one H100 GPU.", "r²SCAN+U single point (48 atoms, 24 k-points, spin-polarised, light settings): 18 s on 16 vCPUs (AMD EPYC).", "r²SCAN+U search for the lowest filling of the orbitals, 3 runs (24 atoms, 8 k-points, spin-polarised, light settings): 18 s to 11 min each on 4 vCPUs, summing to 20 min.", "r²SCAN+U relaxation, 3 runs (24 atoms, spin-polarised): from 89 s (48 k-points, 2 steps) to 4.4 min (48 k-points, 6 steps) on 4 vCPUs (Intel Xeon), summing to 8.2 min.", "r²SCAN+U relaxation, 2 runs (24 atoms, spin-polarised): 31 s (120 k-points, 2 steps) and 47 s (48 k-points, 6 steps) on 16 vCPUs (AMD EPYC).", "r²SCAN+U single point, 2 runs (24 atoms, 48 k-points, light settings): 24 s and 38 s (spin-polarised) on 4 vCPUs (AMD EPYC).", "r²SCAN+U single point, 18 runs (spin-polarised, light settings): from 19 s (24 atoms, 48 k-points) to 66 s (48 atoms, 36 k-points) on 16 vCPUs (AMD EPYC), summing to 9.0 min.", "r²SCAN+U relaxation (48 atoms, 60 k-points, spin-polarised, 5 steps): 1.9 min on 16 vCPUs (AMD EPYC).", "r²SCAN+U single point with band energies, 3 runs (24 atoms, 120 k-points, spin-polarised): from 83 s (bands at 6 k-points) to 4.0 min (bands at 91 k-points) on 4 vCPUs, summing to 8.1 min.", "Together these used 6.3 vCPU-hours and 5 s of an H100."]}}